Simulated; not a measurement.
{"formula": "CaHf4Rh5", "space_group": "P4/mmm", "property": "orbital make-up of the electronic states", "method": {"name": "r²SCAN, with Löwdin's projections of the states", "program": "our DFT code", "known_error": "In our tests on 61 crystals, our DFT code and VASP agreed within 0.05 eV on a centre and 1 point on a share nine times in ten, but another choice of orbitals often changes a share by 10 to 60% of itself, and typically moves a centre by 0.1 eV, or by 0.3 for an early metal's d and 0.7 for a metal's p."}, "notes": ["Our DFT code projects the states on free atoms' orbitals, made orthogonal by Löwdin's method, and our own script averages over energy, so counts and shares are approximate.", "A shell's centre is the mean energy of the middle 80% of its filled states, over all its element's atoms, and its marks are the means around their 10% and 90% points. Its count includes its share of the bonds, so a formally empty shell has one too.", "Energies are from the Fermi level, and states are counted down to −12 eV, or −17 for Hf 5d. A shell may have gaps between its marks, so its centre is a mean and needn't be a level. Weight in a distant band can pull a mark far out, and the centre too.", "Densities of states are of both spins, and are converged to about 5%, except beside narrow peaks and in dips. Those at the Fermi level are averaged over about 0.1 eV, so beside a steep edge they take in its tail.", "The rest of the states lies in shells that aren't named, such as most elements' outer s, or in no orbital, as between the atoms. Most metals' empty p shells aren't projected on, so their neighbours' counts and shares take in part of that weight.", "The empty d shell of Ca is projected on for the shares, and not for the counts.", "The d shell of Ca is wide enough to take in part of the neighbours' states, so its weight at the Fermi level can be too high.", "These states are calculated without spin–orbit coupling, which would split Hf 5d."], "structure": {"cell": {"a": 3.25, "c": 17.067}, "sites": [["Ca", "1a", 0, 0, 0], ["Hf", "2g", 0, 0, 0.2093], ["Hf", "2g", 0, 0, 0.4041], ["Rh", "1d", 0.5, 0.5, 0.5], ["Rh", "2h", 0.5, 0.5, 0.1285], ["Rh", "2h", 0.5, 0.5, 0.3132]], "relaxed_in": "r²SCAN", "starting_structure": "a calculated one from the Alexandria database"}, "values": {"filled_shells": {"Hf 5d": {"electrons_per_atom": 2.8, "centre_eV": -3.31, "lower_mark_eV": -5.0, "upper_mark_eV": -0.8}, "Rh 4d": {"electrons_per_atom": 8.4, "centre_eV": -3.14, "lower_mark_eV": -4.6, "upper_mark_eV": -1.6}}, "states_at_the_fermi_level_per_eV_per_atom": 0.62, "mean_states_per_eV_per_atom_in_ranges_from_the_fermi_level": {"−1.5 to 0 eV": 0.45, "−0.3 to 0 eV": 0.64, "0 to 0.3 eV": 0.58, "0 to 1.5 eV": 0.87}, "shares_at_the_fermi_level_percent": {"Hf 5d": 40, "Rh 4d": 39, "Ca 3d": 4, "the rest": 17}, "states_at_the_fermi_level_per_eV_per_atom_of_its_element": {"Ca 3d": 0.26, "Hf 5d": 0.62, "Rh 4d": 0.48}}, "ground_state": {"method": "r²SCAN", "program": "our DFT code", "energy_above_hull_meV_per_atom": 23, "magnetic_order": "none"}, "notes_on_the_results": {"notes": ["Within 1.5 eV of the Fermi level the density of states, per eV and atom and averaged over about 0.1 eV, is highest (1.15) at +1.10 eV. Within 1.5 eV of the Fermi level it is lowest (0.29) at −0.85 eV."]}, "run_times": {"this_property": ["Our DFT code, r²SCAN single point with density of states, 2 runs (10 atoms, 363 k-points, 1,600-point k-mesh for the density of states): 25 s each on 16 vCPUs (AMD EPYC).", "Of these, the runs added for the analysis of the shells (methods run: r²SCAN) used 6.7 vCPU-minutes.", "Of these, the runs added for the analysis of the Fermi level (methods run: r²SCAN) used 6.7 vCPU-minutes.", "A calculation may also rest on runs that weren't added for it."]}}